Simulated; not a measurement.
{"formula": "CsPdHBr6", "space_group": "P-1", "property": "Bader charges", "method": {"name": "r²SCAN+rVV10, with Bader's analysis of the density", "program": "our DFT code", "known_error": "In our tests on over 100 crystals, our DFT code's and VASP's mean charges of an element differed by 0.01 e in the median, and by about 0.3 e at most, in perchlorates, where our DFT code's match a calculation with all the electrons."}, "notes": ["Sites are numbered by element in the order of the structure's list, and are given only where an element's atoms differ by 0.05 e or more.", "A Bader charge is not an oxidation state: in a salt it's usually smaller, and in an alloy it also counts how the atoms share the space.", "Our own script averages the atoms' charges, and gives any maximum of the density on a bond between two like atoms of a non-metal or metalloid to those atoms."], "caution": "The crystal's structure or ground state is in some doubt; see the notes after the results.", "structure": {"cell": {"a": 6.365, "b": 6.706, "c": 7.848, "alpha": 102.62, "beta": 106.36, "gamma": 112.61}, "sites": [["Cs", "1a", 0, 0, 0], ["Pd", "1g", 0, 0.5, 0.5], ["H", "1h", 0.5, 0.5, 0.5], ["Br", "2i", 0.0862, 0.5784, 0.2237], ["Br", "2i", 0.3635, 0.8828, 0.7207], ["Br", "2i", 0.2688, 0.3104, 0.542]], "relaxed_in": "r²SCAN+rVV10", "starting_structure": "a calculated one from the Alexandria database"}, "values": {"mean_charges_e": {"Cs": 0.86, "Pd": 0.7, "H": 0.28, "Br": -0.31}, "charges_of_unlike_sites_e": {"Br1": -0.35, "Br2": -0.38, "Br3": -0.2}, "mean_basin_volumes_Å3": {"Cs": 38.1, "Pd": 14.3, "H": 3.4, "Br": 34.4}}, "ground_state": {"method": "r²SCAN+rVV10", "program": "our DFT code", "energy_above_hull_meV_per_atom": 54, "magnetic_order": "none"}, "notes_on_the_results": {"notes": ["The basins leave out 5% of the cell, where the density is under 0.001 electrons per bohr³.", "The remaining notes are on the crystal's structure and ground state.", "In our tests on compounds of Rh, Ir, Pd, Pt or Au with oxygen or a halogen, so narrow a gap in r²SCAN+rVV10 was typically 45 to 65% narrower than HSE06's, which may itself be too wide."]}, "run_times": {"this_property": ["Our DFT code, r²SCAN+rVV10 single point with Bader charges (9 atoms, 144 k-points): 17 s on 16 vCPUs (Intel Xeon)."]}}